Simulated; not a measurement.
{"formula": "RuV3S6", "space_group": "P6_322", "property": "relaxed structure and formation energy", "method": {"name": "r²SCAN", "program": "dft", "known_error": "On magnetic metals in our tests, it missed measured formation enthalpies by 0.08 eV per atom and volumes by 2% on average. Its competing phases and elements may have used any of our builds. Put on one zero, their energies agreed within 0.13 meV per atom in nine of ten, but about one magnetic run in fifty ended in another state."}, "notes": ["A learned potential took the relaxation's first steps, and DFT finished it. No distortion of lower symmetry was looked for, except any that an order of spins or orbitals brings, so the crystal may be unstable against one.", "The hull is built from a list of measured and predicted phases of these elements, in the same method. Most of those were relaxed by a learned potential and then loosely by DFT, which in a few left the potential's cell as it was.", "In our tests the cohesive energies of 22 transition metals missed by 0.4 eV per atom on average, and a compound carries its elements' errors in proportion.", "A label such as V1 counts that element's sites, in the structure's order.", "Through its 6 S, Ru shares faces with 2 V, and corners with 12 V. Through its 6 S, V1 shares edges with 6 V, and corners with 6 Ru. Through its 6 S, V2 shares a face with 1 Ru, edges with 6 V, and corners with 3 Ru.", "The formation energy is relative to hcp Ru, bcc V and orthorhombic S₈.", "Our list of phases has no other structure of this formula, so none was compared.", "Without a U, r²SCAN can turn an insulating sulfide or selenide with moments into a metal, as r²SCAN did GaV₄S₈ in our tests, though most such metals had no gap in HSE06 either.", "r²SCAN can give a metal moments that are too large, or that the real one lacks, and can choose the wrong order."], "caution": "Some of these results are doubtful; see the notes after them.", "values": {"formation_energy_eV_per_atom": -1.006, "energy_above_hull_meV_per_atom": 118, "cohesive_energy_eV_per_atom": 4.81, "band_gap_eV": 0.0, "states_at_fermi_level_per_eV_per_atom": 0.23, "unenhanced_sommerfeld_coefficient_mJ_per_K2_per_mol_of_atoms": 0.55, "density_g_per_cm3": 4.69, "volume_Å3_per_atom": 15.81, "magnetic_order": "antiferromagnetic", "kind_of_order_is_decided_in_this_method": false, "net_moment_μB_per_formula_unit": 0.0, "dimensions_of_bonding": 3, "is_polar": false, "nearest_neighbours_Å": {"Ru–S": 2.36, "V–S": 2.36}, "neighbours": {"Ru": "6 S at 2.36 Å and 2 V at 2.95 Å [RuS₆ octahedron, angles 85 to 95°]", "V1": "6 S at 2.37 Å and 6 V at 3.22 Å [VS₆ trigonal prism]", "V2": "6 S (3 at 2.36 and 3 at 2.37 Å), 1 Ru at 2.95 Å and 6 V at 3.22 Å [VS₆ trigonal prism]", "S": "3 V (1 at 2.36 and 2 at 2.37 Å) and 1 Ru at 2.36 Å"}, "lowest_mixture_of_other_formulas": [{"formula": "V3S4", "space_group": "C2/m", "share_of_atoms": 0.7, "formation_energy_eV_per_atom": -1.304, "structure_is_from": "the Materials Project"}, {"formula": "RuS2", "space_group": "Pa-3", "share_of_atoms": 0.3, "formation_energy_eV_per_atom": -0.703, "structure_is_from": "the Materials Project"}], "energy_above_that_mixture_meV_per_atom": 118}, "structure": {"cell": {"a": 5.585, "c": 11.707}, "sites": [["Ru", "2c", "1/3", "2/3", 0.25], ["V", "2a", 0, 0, 0], ["V", "4f", "1/3", "2/3", 0.5018], ["S", "12i", 0.0028, 0.3355, 0.3757]], "relaxed_in": "r²SCAN", "before_relaxation": {"source": "a guess, made by putting other elements into a known structure and scaling its cell", "space_group": "P6_322", "cell": {"a": 5.517, "c": 11.382}, "sites": [["Ru", "2c", "1/3", "2/3", 0.25], ["V", "2a", 0, 0, 0], ["V", "4f", "1/3", "2/3", 0.5047], ["S", "12i", 0.0051, 0.3365, 0.3678]]}}, "notes_on_the_results": {"notes": ["The states at the Fermi level are averaged over about 0.1 eV. Its bands overlap so little that this average may be what gives it most of them, so they and the Sommerfeld coefficient are only rough.", "The magnetic order is undecided, since the lowest states are too close to rank with confidence.", "In its magnetic order, a distortion shifts atoms by up to 0.02 Å, which is averaged out in the structure that is given.", "It has no gap, as the valence and conduction bands overlap, by at least 0.07 eV."]}, "run_times": {"relaxation_and_ground_state": ["The learned potential PET-OMat, first guess at the structure, which DFT may not use (20 atoms): 8 s on 4 vCPUs (Intel Xeon).", "r²SCAN single point, 2 runs (20 atoms): 22 s (147 k-points, light settings) and 28 s (32 k-points, spin-polarised) on 4 vCPUs (Intel Xeon).", "r²SCAN single point, 20 runs (spin-polarised): from 14 s (20 atoms, 147 k-points, light settings) to 2.5 min (40 atoms, 250 k-points) on 16 vCPUs (Intel Xeon), summing to 14 min.", "r²SCAN relaxation, 3 runs (spin-polarised): from 65 s (20 atoms, 196 k-points, 8 steps) to 2.5 min (40 atoms, 60 k-points, 6 steps) on 16 vCPUs (Intel Xeon), summing to 4.9 min.", "r²SCAN single point, 4 runs (spin-polarised, light settings): from 82 s (20 atoms, 147 k-points) to 3.4 min (40 atoms, 72 k-points) on 16 vCPUs (Intel Xeon), summing to 8.7 min.", "r²SCAN single point with band energies, 3 runs (20 atoms, 500 k-points, spin-polarised): from 1.7 min (bands at 21 k-points) to 3.5 min (bands at 30 k-points) on 16 vCPUs (Intel Xeon), summing to 7.6 min.", "Together these used 9.5 vCPU-hours."]}}